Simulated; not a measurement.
{"formula": "LaCu4Si3", "space_group": "P4/mmm", "property": "relaxed structure and formation energy", "method": {"name": "r²SCAN", "program": "dft", "known_error": "On alloys and other crystals with few anions or none in our tests, it missed measured formation enthalpies by 0.05 eV per atom and volumes by 1.5% on average. Its competing phases and elements may have used any of our builds. Put on one zero, their energies agreed within 0.13 meV per atom in nine of ten, but about one magnetic run in fifty ended in another state."}, "notes": ["A learned potential took the relaxation's first steps, and DFT finished it. No distortion of lower symmetry was looked for, except any that an order of spins or orbitals brings, so the crystal may be unstable against one.", "The hull is built from a list of measured and predicted phases of these elements, in the same method. Most of those were relaxed by a learned potential and then loosely by DFT, which in a few left the potential's cell as it was.", "In our tests the cohesive energies of 22 transition metals missed by 0.4 eV per atom on average, and a compound carries its elements' errors in proportion.", "The states at the Fermi level are averaged over about 0.1 eV.", "A label such as Si1 counts that element's sites, in the structure's order.", "The formation energy is relative to double hcp La, fcc Cu and diamond Si.", "Our list of phases has no other structure of this formula, so none was compared."], "values": {"formation_energy_eV_per_atom": -0.358, "energy_above_hull_meV_per_atom": 69, "cohesive_energy_eV_per_atom": 4.55, "band_gap_eV": 0.0, "states_at_fermi_level_per_eV_per_atom": 0.35, "unenhanced_sommerfeld_coefficient_mJ_per_K2_per_mol_of_atoms": 0.82, "density_g_per_cm3": 6.28, "volume_Å3_per_atom": 15.79, "magnetic_order": "none", "dimensions_of_bonding": 3, "is_polar": false, "nearest_neighbours_Å": {"Cu–Si": 2.41, "Si–Si": 2.41, "La–Si": 3.13}, "neighbours": {"La": "8 Si at 3.13 Å and 8 Cu at 3.22 Å", "Cu": "4 Si (2 at 2.41 and 2 at 2.42 Å), 5 Cu (1 at 2.58 and 4 at 2.89 Å) and 2 La at 3.22 Å", "Si1": "8 Cu at 2.42 Å [cube]", "Si2": "1 Si at 2.41 Å, 4 Cu at 2.41 Å and 4 La at 3.13 Å"}, "lowest_mixture_of_other_formulas": [{"formula": "LaCu9Si4", "space_group": "I4/mcm", "share_of_atoms": 0.5, "formation_energy_eV_per_atom": -0.306, "structure_is_by_analogy": true}, {"formula": "LaCu2Si2", "space_group": "I4/mmm", "share_of_atoms": 0.446, "formation_energy_eV_per_atom": -0.615, "structure_is_from": "the Materials Project"}, {"formula": "Si", "share_of_atoms": 0.054}], "energy_above_that_mixture_meV_per_atom": 69}, "structure": {"cell": {"a": 4.091, "c": 7.546}, "sites": [["La", "1a", 0, 0, 0], ["Cu", "4i", 0, 0.5, 0.3293], ["Si", "1b", 0, 0, 0.5], ["Si", "2h", 0.5, 0.5, 0.1595]], "relaxed_in": "r²SCAN", "before_relaxation": {"source": "a calculated one from the Alexandria database", "space_group": "P4/mmm", "cell": {"a": 4.12, "c": 7.563}, "sites": [["La", "1a", 0, 0, 0], ["Cu", "4i", 0, 0.5, 0.3281], ["Si", "1b", 0, 0, 0.5], ["Si", "2h", 0.5, 0.5, 0.1589]]}}, "notes_on_the_results": {"notes": ["The relaxed crystal is itself among the listed phases, one from Alexandria.", "No lower state came from starting with parallel spins."]}, "run_times": {"relaxation_and_ground_state": ["The learned potential PET-MAD, first guess at the structure, which DFT may not use (8 atoms): 13 s on 4 vCPUs (AMD EPYC).", "r²SCAN single point, 5 runs (8 atoms): from 7 s (294 k-points, light settings) to 13 s (720 k-points) on 4 vCPUs (Intel Xeon), summing to 49 s.", "r²SCAN relaxation, 2 runs (8 atoms): 15 s (294 k-points, 6 steps) and 23 s (720 k-points, 4 steps) on 4 vCPUs (Intel Xeon 6975P-C).", "r²SCAN single point with band energies (8 atoms, 384 k-points, bands at 160 k-points): 10 s on 4 vCPUs (Intel Xeon 6975P-C).", "Together these used 7.3 vCPU-minutes."]}}